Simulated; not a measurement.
{"material": "amorphous Si₉₅Al₅ oxynitride with 52% N", "family": "silicate glasses and oxynitrides", "design": {"base": "Si", "second": "Al", "second_percent": 5, "third": null, "third_percent": 0, "fourth": null, "fourth_percent": 0, "nitrogen": 52}, "nominal_atomic_percent": {"Al": 1.95, "N": 31.75, "O": 29.3, "Si": 37.0}, "method": "One cell of this glass, which learned potentials quenched from the melt and DFT then relaxed. One cell's values scatter about the glass's. Springs kept the hot anions from pairing. So fast a quench leaves more disorder than a real glass has, and the composition may really crystallise or unmix. VASP then calculated the cells in r²SCAN+rVV10 at one k-point, without spin. A cell counts as relaxed if no force is over 0.15 eV/Å. A learned potential proposes how the ions follow a strain or a field, and directions in which it slides are pinned. That can leave one cell's modulus a fifth too high. The moduli are Voigt's averages, an upper bound. Neighbours are counted within 1.32 times the cation's usual distance to its three nearest anions, and their means are over the cations. The mean bond length averages each kind of bond's median. The formation energy is from the elements' crystals and molecules, whose runs had their own cutoff and k-meshes, with no correction. The electrons' responses are plain r²SCAN's. The spectrum is of independent electrons on a finer mesh, with the empty bands raised by HSE06's shift. Tauc's line is fitted where α is 30,000 to 200,000 per cm, and no gap is given where it ends well below the cells' lowest transitions. The index is at 633 nm, from ε∞ in a finite field, with that spectrum's dispersion.", "check_against_measurements": {"summary": "Against measurements on dense films and bulk glasses of oxides and oxynitrides, this method's mean error, and its root-mean-square error in a change, were: density 1% low and 5% (45 cases); Young's modulus 18% low and 21% (29 cases); index 1% high and 3% (34 cases); dielectric constant κ 3% low and 37% (76 cases); Tauc gap 13% low and 23% (31 cases, and 1 with no value). Over amorphous materials of all sorts, they were 1% high and 2% for 50 bond lengths, and 1% high and 13% for 53 coordination numbers. No formation energy or thermal conductivity was compared.", "properties": {"density": {"bar": "met", "least_change_taken_as_resolved": "12%"}, "Young's modulus": {"bar": "missed, with an error in a change of 21% (23% among films), against a bar of 11% and 64% for predicting no change", "least_change_taken_as_resolved": "26%"}, "refractive index": {"bar": "missed, with an error in a change of 4.1% among films, against a bar of 3.5% and 19% for predicting no change", "least_change_taken_as_resolved": "7%"}, "dielectric constant κ": {"bar": "missed, with an error in a change of 37% (45% among films), against a bar of 15% and 90% for predicting no change", "least_change_taken_as_resolved": "57%"}, "Tauc gap": {"bar": "missed, with an error in a change of 23%, against a bar of 9% and 39% for predicting no change", "least_change_taken_as_resolved": "26%"}, "mean bond length": {"bar": "missed, with an error in a change of 2.7% among films, against a bar of 2% and 22% for predicting no change", "least_change_taken_as_resolved": "4%"}, "mean coordination number": {"bar": "missed, with an error in a change of 13% (15% among films), against a bar of 10% and 69% for predicting no change", "least_change_taken_as_resolved": "17%"}}}, "atoms_in_the_cell": {"Al": 2, "N": 32, "O": 29, "Si": 37}, "density_g_per_cm3": 2.778, "youngs_modulus_gpa": 171.864, "mean_coordination": 4.0, "mean_bond_length_angstrom": 1.703, "formation_energy_ev_per_atom": -1.878, "static_dielectric_constant": 6.212, "refractive_index": 1.787, "tauc_gap_ev": 5.079, "bulk_modulus_gpa": 104.549, "shear_modulus_gpa": 70.09, "electronic_dielectric_constant": 3.128, "hse06_gap_between_levels_at_gamma_ev": 4.451, "failures": [], "structure_from_the_learned_potential": {"cubic_cell_side_angstrom": 10.637, "positions_angstrom": {"Al": [[6.162, 9.995, 6.791], [4.846, 6.066, 9.864]], "N": [[0.342, 5.68, 4.655], [6.144, 4.718, 9.204], [1.212, 7.093, 2.307], [7.272, 8.219, 2.008], [7.961, 9.613, 7.466], [4.787, 5.52, 6.73], [5.083, 10.539, 8.183], [4.9, 4.298, 2.416], [6.318, 6.33, 0.524], [0.854, 4.802, 9.464], [9.05, 0.606, 9.407], [3.437, 3.501, 4.997], [1.39, 0.813, 4.968], [6.198, 3.235, 4.747], [3.604, 4.93, 9.014], [0.995, 10.582, 10.388], [0.033, 4.498, 1.705], [6.963, 5.875, 3.518], [5.415, 10.127, 2.842], [10.088, 5.112, 7.192], [8.82, 3.864, 3.714], [0.349, 9.805, 3.094], [0.727, 3.004, 5.603], [7.659, 4.315, 1.19], [8.989, 7.297, 5.864], [9.531, 7.438, 3.333], [5.608, 0.603, 5.499], [5.089, 2.713, 7.457], [5.422, 9.182, 0.201], [1.085, 8.391, 5.284], [4.904, 7.573, 8.799], [6.133, 8.164, 6.354]], "O": [[2.836, 6.338, 5.184], [0.353, 2.513, 10.388], [8.159, 0.015, 2.594], [3.228, 9.938, 4.231], [10.116, 8.667, 0.848], [3.628, 8.263, 6.585], [9.955, 1.232, 1.516], [2.057, 4.626, 6.865], [3.126, 9.569, 9.518], [3.503, 0.366, 1.019], [8.884, 5.285, 9.73], [9.525, 1.231, 4.235], [7.526, 1.81, 7.002], [3.476, 6.123, 0.887], [2.356, 4.883, 2.971], [2.523, 3.673, 0.782], [2.949, 1.445, 6.84], [9.255, 3.058, 8.543], [7.709, 4.828, 6.029], [3.212, 1.553, 9.354], [4.214, 1.706, 3.456], [1.78, 6.864, 7.674], [1.667, 7.782, 10.447], [10.185, 8.79, 8.933], [7.828, 6.728, 7.869], [7.434, 8.782, 4.302], [7.84, 8.598, 10.0], [3.371, 8.564, 1.808], [9.973, 1.092, 6.871]], "Si": [[1.576, 9.879, 4.39], [4.978, 4.324, 8.073], [0.521, 4.6, 5.974], [10.549, 1.521, 5.43], [7.456, 4.41, 4.488], [3.368, 4.67, 1.743], [2.67, 0.303, 10.246], [0.868, 5.525, 2.972], [2.294, 2.197, 5.567], [10.341, 7.321, 4.869], [8.863, 1.6, 7.943], [4.731, 3.192, 3.86], [4.125, 1.342, 7.99], [9.71, 0.381, 2.875], [2.452, 7.423, 1.193], [8.659, 5.89, 6.757], [9.058, 4.089, 2.148], [4.694, 9.219, 9.236], [6.743, 8.11, 0.444], [2.269, 7.518, 6.216], [7.357, 5.071, 10.253], [0.509, 8.919, 10.221], [4.599, 0.252, 4.143], [6.146, 2.14, 6.15], [6.378, 5.253, 2.01], [7.804, 7.408, 3.419], [7.738, 8.065, 6.836], [2.11, 5.402, 8.425], [10.596, 8.289, 2.338], [9.938, 4.503, 8.772], [4.914, 7.305, 7.095], [3.451, 4.991, 5.828], [0.98, 3.884, 0.304], [7.009, 9.61, 2.952], [8.704, 9.556, 8.976], [4.453, 9.754, 1.478], [10.325, 1.045, 10.565]]}}, "structure_relaxed_by_dft": {"cubic_cell_side_angstrom": 10.623, "positions_angstrom": {"Al": [[6.164, 9.989, 6.792], [4.851, 6.055, 9.847]], "N": [[0.336, 5.671, 4.648], [6.146, 4.701, 9.187], [1.209, 7.076, 2.303], [7.249, 8.199, 2.007], [7.956, 9.602, 7.449], [4.781, 5.52, 6.715], [5.078, 10.529, 8.177], [4.894, 4.278, 2.416], [6.311, 6.314, 0.522], [0.863, 4.806, 9.458], [9.038, 0.609, 9.4], [3.423, 3.506, 4.99], [1.382, 0.823, 4.945], [6.183, 3.224, 4.745], [3.609, 4.935, 8.999], [0.99, 10.564, 10.381], [0.031, 4.483, 1.704], [6.958, 5.857, 3.518], [5.408, 10.111, 2.843], [10.081, 5.117, 7.192], [8.806, 3.825, 3.714], [0.347, 9.796, 3.079], [0.721, 3.008, 5.587], [7.644, 4.295, 1.189], [8.969, 7.281, 5.849], [9.52, 7.419, 3.315], [5.616, 0.598, 5.494], [5.074, 2.707, 7.446], [5.417, 9.174, 0.205], [1.074, 8.387, 5.273], [4.91, 7.569, 8.788], [6.124, 8.165, 6.337]], "O": [[2.826, 6.343, 5.174], [0.358, 2.513, 10.357], [8.153, 0.005, 2.561], [3.225, 9.92, 4.232], [10.102, 8.645, 0.833], [3.619, 8.265, 6.583], [9.946, 1.262, 1.521], [2.055, 4.615, 6.862], [3.122, 9.56, 9.51], [3.498, 0.373, 1.021], [8.872, 5.297, 9.73], [9.49, 1.209, 4.244], [7.517, 1.819, 7.005], [3.477, 6.11, 0.895], [2.351, 4.872, 2.97], [2.526, 3.654, 0.781], [2.949, 1.432, 6.816], [9.233, 3.071, 8.545], [7.707, 4.807, 6.027], [3.19, 1.558, 9.334], [4.192, 1.695, 3.474], [1.766, 6.858, 7.658], [1.675, 7.765, 10.428], [10.18, 8.775, 8.904], [7.806, 6.724, 7.858], [7.439, 8.774, 4.296], [7.83, 8.592, 9.98], [3.365, 8.552, 1.815], [9.967, 1.109, 6.871]], "Si": [[1.571, 9.871, 4.378], [4.975, 4.319, 8.058], [0.514, 4.599, 5.969], [10.532, 1.529, 5.42], [7.449, 4.387, 4.484], [3.364, 4.653, 1.745], [2.66, 0.309, 10.236], [0.858, 5.509, 2.968], [2.291, 2.201, 5.55], [10.324, 7.31, 4.856], [8.855, 1.61, 7.944], [4.716, 3.185, 3.863], [4.114, 1.339, 7.978], [9.696, 0.384, 2.869], [2.452, 7.407, 1.198], [8.646, 5.878, 6.755], [9.045, 4.059, 2.147], [4.692, 9.21, 9.229], [6.734, 8.096, 0.437], [2.259, 7.525, 6.205], [7.346, 5.056, 10.245], [0.514, 8.9, 10.198], [4.597, 0.242, 4.149], [6.138, 2.136, 6.147], [6.368, 5.235, 2.011], [7.799, 7.391, 3.412], [7.729, 8.056, 6.815], [2.111, 5.405, 8.418], [10.581, 8.276, 2.326], [9.93, 4.513, 8.774], [4.911, 7.304, 7.08], [3.44, 4.995, 5.818], [0.984, 3.881, 0.305], [7.001, 9.595, 2.944], [8.699, 9.544, 8.956], [4.444, 9.743, 1.48], [10.311, 1.051, 10.556]]}}, "run_times": ["melt and quench on the learned potential PET-MAD-S 1.6 (with VASP's single points, to correct its pressure), 6 runs (100 to 103 atoms): 3,678 to 7,796 s each on 4 vCPUs (Intel Xeon).", "r²SCAN+rVV10 relaxation in VASP, 6 runs (100 to 103 atoms): 203 to 401 s each on 16 vCPUs (AMD EPYC).", "r²SCAN response to a field in VASP, 4 runs (100 to 103 atoms): 481 to 1,206 s each on 16 vCPUs (AMD EPYC, Intel Xeon).", "r²SCAN+rVV10 force constants in VASP, 4 runs (100 to 103 atoms): 347 to 858 s each on 16 vCPUs (AMD EPYC, Intel Xeon).", "r²SCAN+rVV10 elastic constants in VASP, 6 runs (100 to 103 atoms): 566 to 993 s each on 16 vCPUs (AMD EPYC, Intel Xeon).", "HSE06 levels in VASP, 4 runs (100 to 103 atoms): 84 to 143 s each on 16 vCPUs (AMD EPYC, Intel Xeon).", "r²SCAN optical spectrum in VASP, 4 runs (100 to 103 atoms): 413 to 658 s each on 16 vCPUs (AMD EPYC, Intel Xeon)."]}